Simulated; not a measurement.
{"formula": "ZrRh2", "space_group": "P6_3/mmc", "property": "optical response and colour of a metal", "method": {"name": "r²SCAN", "program": "dft", "known_error": "In our tests on 21 metals, its reflectance near 633 nm missed the measured one by 4 percentage points in the median, but by 19 to 28 in copper, TiN and AuAl₂, and in an earlier test by 38 in VN."}, "notes": ["The spectrum is that of independent particles, without local fields or spin–orbit coupling. The free electrons' damping isn't calculated, but taken as 0.1 eV. The transitions between bands are smeared by 0.1 eV, and their lifetimes, which would smooth peaks and dips, are left out.", "A reflectance is a flat surface's at normal incidence, and the colour is that of its mirror reflection in daylight. They and ε are means over polarisations. The film is free-standing and has that mean ε, and the sunlight is AM1.5G. The sphere is far smaller than the wavelength, and a value for a range is a mean over photon energy. The dip is the lowest clear local minimum from 390 to 750 nm, and its place is only rough.", "The lowest plasmon is taken as the first energy at which ε₁ rises through zero with an ε₂ under 2, or under 5 if that zero is sharp. The strongest peak of energy loss can lie far higher. Over 8 eV ε₁ often grazes zero, so the plasmon can be many eV wide, and another zero could have counted. Its energy hasn't been tested against measurement."], "structure": {"cell": {"a": 4.485, "c": 5.525}, "sites": [["Zr", "2c", "1/3", "2/3", 0.25], ["Rh", "2a", 0, 0, 0], ["Rh", "2d", "1/3", "2/3", 0.75]], "relaxed_in": "r²SCAN", "starting_structure": "a calculated one from the Alexandria database"}, "values": {"unscreened_plasma_energy_of_free_electrons_eV": 3.65, "least_unscreened_plasma_energy_over_polarisations_eV": 3.21, "polarisation_of_plasmon_and_onset": "along c", "lowest_plasmon_eV": 9.98, "interband_onset_eV": null, "reflectance_percent": {"450 nm": 57, "550 nm": 60, "633 nm": 57, "650 nm": 57}, "permittivity_at_633_nm": {"ε1": 15, "ε2": 34}, "dip_in_reflectance": {"wavelength_nm": 400, "reflectance_percent": 52}, "interband_ε2": {"0.5 eV": 40, "0.75 eV": 28, "1 eV": 22, "1.25 eV": 23, "1.5 eV": 22, "2 eV": 33, "3 eV": 20, "5 eV": 13}, "colour_CIELAB": {"L*": 82, "a*": -4, "b*": 2, "C*": 4}, "sunlight_absorbed_by_an_opaque_piece_percent": 43, "daylight_through_a_10_nm_film_percent": 11, "width_of_hyperbolic_range_eV": 0.0, "absorption_of_a_small_sphere_in_water_um2_per_um3": {"400 to 700 nm": 9.0, "700 to 1350 nm": 3.5}, "mean_interband_ε2_from_800_to_2500_nm": 25}, "ground_state": {"method": "r²SCAN", "program": "dft", "energy_above_hull_meV_per_atom": 38, "magnetic_order": "none"}, "notes_on_the_results": {"notes": ["The free electrons' plasma energy is 3.65 eV (3.2 across c and 4.4 along c). The plasmon is given for light polarised along c, where the crystal conducts best. That polarisation's ε₁ first rises through zero at 1.04 eV, but with an ε₂ of 29 that is too damped to count as a plasmon. The lowest zero that is sharp, or has little loss, is the plasmon at 9.98 eV.", "Up to 8 eV, the mean ε₂ of the transitions between bands has local peaks of 37 at 2.2 eV and 21 at 4.3 eV. For light polarised along c, the ε₂ of the transitions between bands is already over 1 at 0.3 eV, the lowest energy that is looked at, so no onset is given. A clear window, in which it stays under 1 just above the plasmon, is looked for only where the plasmon lies under 5 eV.", "At 633 nm, depending on the polarisation, it reflects 60% across c and 51% along c, a contrast of 9 points.", "Between 0.5 and 5 eV, a small sphere of it in water absorbs with its most prominent peak at 3.84 eV, where its cross-section for each volume is 26 μm² per μm³ and ε is −3.6 + 15i for the polarisation that absorbs most. By 5 eV that cross-section has risen further, to 36. The sphere's plasmon needs ε₁ near −3.5 and a small ε₂.", "From 2.33 eV to 2.97 eV, ε₁ is negative for one polarisation and positive for another, and that is the widest of several such stretches. But to count as hyperbolic it has to be larger in size than ε₂ in both, and no such range is 0.05 eV wide. Within that stretch it comes nearest at 2.53 eV, where ε is −5.8 + 29i across c and 6.0 + 29i along c.", "The remaining notes are on the crystal's structure and ground state.", "Another structure of this formula, one from OQMD in space group Pnma, lies 16 meV per atom below the crystal."]}, "run_times": {"this_property": ["r²SCAN single point with independent-particle optics (6 atoms, 800 k-points, 107 bands, k·p interpolation between the k-points): 87 s on 4 vCPUs (Intel Xeon)."]}}